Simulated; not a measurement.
{"film": "amorphous In–Zn oxide (In:Zn = 1:3)", "defect": "an oxygen vacancy", "method": "Plane-wave PAW DFT in VASP 6.6.1, with the potentials In_d, Ga_d_GW, Zn, O and H, at 450 eV, in a periodic amorphous cell of about 72 metal atoms, made self-consistent at the one k-point (¼, ¼, ¼). Each run begins with a rough one in PBEsol, which in a charged cell gives a BRMIX warning, as it starts from neutral atoms. Every run is a single point at a structure that r²SCAN relaxed in our DFT code, in a cell that a learned potential had quenched. A defect's structure is a minimum from a search about one site. It needn't be the lowest there, nor its charge the stable one. The cell has one defect for about 100 O, and a uniform background cancels any charge. Its O are matched to the perfect film's by the least movement, which also names any vacant site, and a distance from the defect is from the nearest of that site and its H. The O K edge is the absorption of X-rays by one O's 1s electron, in the dipole approximation, as the mean of three polarisations. The cell is made self-consistent, without spin, with a whole 1s electron or half of one taken from that O and from the cell, in the meta-GGA r²SCAN or LAK. With that density held, the empty levels are found at four special k-points. A line's energy is its level, plus the cost in total energy of the whole hole in the same functional, plus one constant for each method, which puts crystalline ZnO's highest peak at 537.6 eV, the median of seven published spectra, which span 1.1 eV. Lines are Gaussians, 1 eV wide at half height, and there are no vibrations or excitations of a second electron. Everything is for 528 to 548 eV. The edge is where the cross-section first reaches 0.25 Mb, the mean energy is weighted by it, and a peak is a maximum that stands out by 3% of the highest. An initial-state shift is the depth of r²SCAN's 1s level with no hole, less the mean in the perfect cell. For that, the levels of the half of the atoms that lie furthest from the defect are aligned with the perfect cell's. The O is the hydroxyl's, or at a vacancy the one within 4 Å whose level the vacancy changes most, up or down. It's compared with the O at the same site of the perfect film. A film's spectrum would be the mean over all its O. In, Ga and Zn count as bonded to O within 2.65, 2.35 and 2.5 Å, and to H within 2.45, 2.2 and 2.25, and H to O within 1.3.", "film's_making": "The film is modelled by 7 cubic, periodic and stoichiometric cells of 153 atoms, with no surface and no hydrogen of their own. A learned potential cooled each from a melt, at 30 K/ps from 1,900 to 700 K, at no pressure. Most compositions were cooled more slowly, but those like this one then tend to crystallise. 3 more of this film's cells were dropped for beginning to crystallise. r²SCAN relaxed the cells to zero pressure, though a cube keeps a shear stress of about 1 GPa, and aged them: it put a vacancy (neutral, and +2) or a proton at each O, or a hydride beside each metal atom, relaxed, undid that and relaxed again, and kept any form that was over 0.04 eV lower with no O–O or metal–metal bond. A wider search can still find lower ones. A sputtered or ALD film isn't made so, and its structure may differ.", "known_errors": "At three sites in r²SCAN with a whole hole, a 3×3×3 mesh in place of the four k-points changed the cross-section by 1% on average, and moved the edge and peaks by at most 0.1 eV, though a faint peak can come or go. No larger cell was tried, and no second code has repeated a spectrum.", "lab_check": "Six measured peaks of crystalline β-Ga₂O₃, In₂O₃ and Mg(OH)₂ were compared with our nearest ones. On the scale that we had fixed beforehand, from the highest peaks of ZnO and MgO, r²SCAN's with a whole hole were 1.0 eV off on average, or 30% of the peaks' spacing, which misses our bar of 15%. That matched different peaks of MgO, so after seeing the spectra we set the scale here on ZnO alone. On it the miss is 0.5 eV (15%) with a whole hole in either functional, which is no fresh test. Half a hole does as well on the oxides, but gives no separate first peak in the hydroxide. The heights weren't checked, and we found no measured spectrum of a film like these or of a defect.", "series": "O K edges: oxygen vacancies in amorphous In–Zn oxide (In:Zn = 1:3)", "cell": {"name": "cell 6, site 146", "atoms_with_no_defect": "In18 Zn54 O81", "side_Å": 12.46, "film's_density_g/cm³": 6.03}, "charge": "0", "metals_about_the_vacant_site_in_the_perfect_film": "InZn3", "atoms_within_4_Å_of_the_defect_or_described_below,_by_their_numbers_in_this_cell,_xyz_in_Å": "the vacant site: 0.00 0.00 0.00; Zn 23: 0.89 1.27 -0.82; Zn 67: -1.22 0.18 -1.45; In 7: 0.65 -2.07 0.33; O 118: -2.05 1.62 -0.22; Zn 54: -1.48 1.71 1.61; O 108: -1.59 -2.40 1.05; O 119: 2.70 -1.58 -0.33; O 149: -0.10 -2.88 -1.38; O 114: -2.03 0.17 2.47; O 92: 0.72 -1.93 2.45; O 109: 2.70 1.75 -0.50; Zn 56: 3.41 0.12 0.27; Zn 66: 0.89 -0.29 3.30; O 127: -0.82 -0.35 -3.32; O 72: 0.40 3.17 -1.39; Zn 64: -3.02 -1.13 1.43; Zn 19: -1.57 3.04 -1.42; O 77: -0.49 3.27 1.75; Zn 37: -1.82 -3.29 -0.65; O 82: -3.07 0.44 -2.32", "about_this_form": ["In r²SCAN this form's highest filled level lies 0.3 to 0.7 eV under the conduction edge. "], "O": "atom 77", "is": "the most changed O within 4 Å", "neighbours_(and_how_many_O_each_metal_has)": "Zn at 1.85 Å (3 O), Zn at 1.89 Å (4 O), Zn at 1.89 Å (4 O)", "from_the_defect_Å": 3.74, "in_the_perfect_film": "Zn at 1.92 Å (4 O), Zn at 1.94 Å (4 O), Zn at 1.95 Å (4 O), Zn at 2.19 Å (4 O)", "moved_from_there_Å": 0.89, "initial-state_shift_in_r²SCAN_eV": -0.12, "of_which_the_change_from_the_perfect_film_eV": -0.4, "absorption_in_the_perfect_film": {"cross-section_in_Mb_at_every_0.5_eV_from_528_eV": {"r²SCAN, whole hole": "0.00 0.00 0.00 0.00 0.00 0.01 0.04 0.12 0.29 0.48 0.64 0.77 0.88 0.99 0.97 0.92 0.93 0.98 0.95 0.87 0.70 0.51 0.47 0.53 0.52 0.41 0.33 0.34 0.38 0.42 0.46 0.50 0.50 0.47 0.40 0.33 0.34 0.40 0.41 0.40 0.39", "r²SCAN, half a hole": "0.00 0.00 0.00 0.00 0.01 0.03 0.09 0.20 0.33 0.45 0.57 0.69 0.82 0.93 0.96 0.92 0.99 1.18 1.31 1.20 0.87 0.68 0.70 0.72 0.60 0.46 0.42 0.45 0.48 0.51 0.57 0.61 0.59 0.52 0.42 0.40 0.46 0.47 0.46 0.45 0.45", "LAK, whole hole": "0.00 0.00 0.00 0.00 0.00 0.01 0.05 0.16 0.35 0.55 0.68 0.77 0.88 0.95 0.90 0.86 0.90 0.95 0.91 0.82 0.65 0.49 0.46 0.51 0.50 0.39 0.32 0.33 0.37 0.40 0.44 0.47 0.48 0.45 0.39 0.33 0.33 0.39 0.39 0.38 0.38"}, "peaks_in_eV_(and_Mb)": {"r²SCAN, whole hole": "534.7 (1.00), 536.5 (0.98), 539.7 (0.54), 543.8 (0.50)", "r²SCAN, half a hole": "537.0 (1.32), 539.3 (0.73), 543.5 (0.61)", "LAK, whole hole": "534.5 (0.95), 536.5 (0.95), 539.7 (0.52), 543.8 (0.48)"}, "edge_eV": {"r²SCAN, whole hole": 531.9, "r²SCAN, half a hole": 531.69, "LAK, whole hole": 531.75}, "mean_energy_eV": {"r²SCAN, whole hole": 538.64, "r²SCAN, half a hole": 538.87, "LAK, whole hole": 538.54}}, "absorption_with_the_defect": {"cross-section_in_Mb_at_every_0.5_eV_from_528_eV": {"r²SCAN, whole hole": "0.00 0.00 0.00 0.00 0.00 0.02 0.07 0.18 0.33 0.47 0.57 0.66 0.85 0.96 0.95 0.88 0.86 0.89 0.91 0.82 0.62 0.48 0.46 0.48 0.49 0.46 0.41 0.41 0.39 0.35 0.34 0.37 0.41 0.40 0.37 0.36 0.39 0.45 0.47 0.46 0.46", "r²SCAN, half a hole": "0.00 0.00 0.00 0.00 0.02 0.07 0.14 0.25 0.39 0.47 0.49 0.60 0.77 0.89 0.89 0.88 0.98 1.18 1.25 1.00 0.74 0.62 0.62 0.65 0.62 0.56 0.54 0.51 0.45 0.41 0.43 0.48 0.47 0.43 0.40 0.42 0.48 0.51 0.52 0.51 0.50", "LAK, whole hole": "0.00 0.00 0.00 0.00 0.00 0.02 0.10 0.22 0.37 0.50 0.58 0.68 0.87 0.95 0.93 0.85 0.83 0.85 0.86 0.76 0.58 0.47 0.44 0.46 0.47 0.44 0.40 0.38 0.37 0.34 0.33 0.36 0.40 0.39 0.36 0.35 0.39 0.44 0.45 0.45 0.45"}, "peaks_in_eV_(and_Mb)": {"r²SCAN, whole hole": "534.7 (0.96), 536.9 (0.91), 539.9 (0.49), 544.1 (0.41)", "r²SCAN, half a hole": "534.7 (0.91), 536.8 (1.26), 539.5 (0.65), 543.7 (0.48)", "LAK, whole hole": "534.6 (0.95), 536.8 (0.86), 540.0 (0.47), 544.1 (0.40)"}, "edge_eV": {"r²SCAN, whole hole": 531.74, "r²SCAN, half a hole": 531.49, "LAK, whole hole": 531.6}, "mean_energy_eV": {"r²SCAN, whole hole": 538.72, "r²SCAN, half a hole": 538.88, "LAK, whole hole": 538.62}}, "change_from_the_perfect_film_eV": {"edge": {"r²SCAN, whole hole": -0.16, "r²SCAN, half a hole": -0.2, "LAK, whole hole": -0.16}, "mean energy": {"r²SCAN, whole hole": 0.08, "r²SCAN, half a hole": 0.01, "LAK, whole hole": 0.08}}, "run_times": ["r²SCAN ground state, with core levels and field gradients, in VASP, 2 runs (152 to 153 atoms): 492 to 536 s each on 16 vCPUs (AMD EPYC, Intel Xeon).", "r²SCAN single point with a core hole, and its absorption at that density, in VASP, 2 runs (152 to 153 atoms): 1,754 to 1,866 s each on 16 vCPUs (AMD EPYC).", "r²SCAN single point with half a core hole, and its absorption at that density, in VASP, 2 runs (152 to 153 atoms): 1,171 to 1,986 s each on 16 vCPUs (Intel Xeon).", "LAK single point with a core hole, and its absorption at that density, in VASP, 2 runs (152 to 153 atoms): 1,756 to 1,811 s each on 16 vCPUs (AMD EPYC, Intel Xeon).", "LAK ground state, with core levels and field gradients, in VASP, 2 runs (152 to 153 atoms): 736 to 790 s each on 16 vCPUs (AMD EPYC)."]}